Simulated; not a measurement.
{"material": "amorphous Ti₀.₈Si₀.₂O₂ on monolayer MoS₂", "family": "amorphous insulators on monolayer channels", "design": {"channel": "MoS2", "host": "Ti", "guest": "Si", "share": 0.2, "nitrogen": 0}, "what": "one periodic stack of amorphous Ti₀.₈Si₀.₂O₂ and monolayer MoS₂, with two interfaces", "formula": "Mo12Ti32H8O84S24Si8", "method": "A stack is periodic, with one perfect trigonal prismatic sheet of 12 formula units between the two faces of a film of the insulator. The film was melted and quenched alone by the learned potential PET-MAD, with every mass set to 25 u, and four hydrogens on each face, which extra anions balance (two H₂O in an oxide). Restraints kept it within 21 Å, the anions apart, and each hydrogen on an anion near its face. That potential, with D3's dispersion, laid the sheet on the film and set the stack's height. Then r²SCAN+rVV10 relaxed its atoms for up to about eight steps at Γ, and r²SCAN at one other k-point lined up the sheet and the film's middle by the potentials at their atoms. The insulator's edges are medians over 6 cells of the glass alone, which PET-MAD quenched and r²SCAN relaxed. They are from PBE0 with 1/ε∞ of exact exchange, in one snapshot of PET-MAD's zero-point and 300 K vibrations. The sheet is cut from the 2H crystal, as r²SCAN+rVV10 relaxes that. Its edges are the free sheet's in HSE06, each moved as spin–orbit coupling moves r²SCAN's. The code is our DFT code, but for the crystal, the spin–orbit shifts and the glass's ε∞, which are VASP's.", "check_against_measurements": {"summary": "This method failed its check, against 20 barriers for holes by photoemission on MoS₂ and WS₂ of one or more layers. A change of insulator was 1.31 eV off (root mean square), where 0.5 was allowed and predicting no change gives 1.28. The values were 1.0 eV off, and the worst, one each of TiO₂ and ZnO, 2.5 eV. Three changes of channel on silica were 0.95 eV off, against 0.57. Six conduction edges by internal photoemission were from 0.4 eV too low to 1.4 eV too high. These figures are from before hydrogen was tethered to the anions in the melt. The channel's gap, which the barrier for electrons subtracts, is unchecked, as are the density, the permittivity and the bonds.", "properties": {}}, "caveats": ["The barriers rest on the dipoles of the film's faces, which the potential and the assumed amount of hydrogen set, and the standard errors leave that out. The potential feels no long-range field, and nothing keeps a film unpolarised. So a stack's barriers are for the film's middle, between faces whose own can differ by 2 eV. An insulator that is grown on a sheet may meet it quite differently, and its screening of the sheet's gap isn't included.", "A stack has a gap if r²SCAN gives it over 0.3 eV at its one k-point. The others are averaged in, and the mean is unsound if they are the majority.", "By our own rule, a cell is partly crystallised if its cations' strongest Bragg peak is over half a perfect crystal's. Glassy ones have 0.15 to 0.4 of it, and some lie between.", "The hybrid's gaps of these glasses can miss those of real films by about 2 eV either way. Silica's is 9.9 eV against a measured 8.9 (Afanas'ev and Stesmans, 2000).", "The quick quench leaves defects in some films, such as molecules of water, or silicon with under four anions."], "against_photoemission": "This very pair wasn't compared. In the check's TiO₂ on monolayer MoS₂, the barrier for holes is within 0.1 eV of one group's measured value. In the check's TiO₂ on multilayer MoS₂, the barrier for holes is 2.49 eV above one group's measured value. Those two groups' measurements conflict by about 2.5 eV, once the calculated change with thickness is allowed for. This design may miss by another amount.", "this_stack": {"electron_barrier_ev": 1.036, "hole_barrier_ev": 2.134, "r2scan_gap_at_one_k_point_ev": 2.146}, "mean_of_all_stacks": {"electron_barrier_ev": 0.691, "hole_barrier_ev": 2.478, "percent_with_a_gap": 100.0}, "partly_crystallised": false, "strongest_bragg_peak_of_the_cations": 0.21, "closest_pair_across_without_hydrogen": {"atoms": "S–O", "angstrom": 3.1}, "hydrogens_on_no_anion": 0, "oxygens_with_two_or_more_hydrogens": 1, "silicons_with_under_four_anions": 0, "quench_ps": 14.1, "structure_from_learned_potential": {"lattice_angstrom": [[11.0, 0.0, 0.0], [-5.5, 9.526, 0.0], [0.0, 0.0, 27.454]], "sites_fractional": [["Mo", 0.1604, 0.6772, 0.0545], ["S", 0.8271, 0.3439, 0.9982], ["S", 0.8266, 0.3445, 0.1114], ["Mo", 0.3283, 0.0106, 0.0543], ["S", 0.9933, 0.6766, 0.9979], ["S", 0.993, 0.6765, 0.111], ["Mo", 0.1602, 0.1785, 0.0543], ["S", 0.8266, 0.844, 0.9981], ["S", 0.8271, 0.8436, 0.1113], ["Mo", 0.3272, 0.5108, 0.0546], ["S", 0.9925, 0.1785, 0.9986], ["S", 0.994, 0.1781, 0.1114], ["Mo", 0.4938, 0.8438, 0.0546], ["S", 0.1598, 0.5103, 0.9982], ["S", 0.1605, 0.5112, 0.1114], ["Mo", 0.4943, 0.3442, 0.0545], ["S", 0.1606, 0.0107, 0.998], ["S", 0.161, 0.0122, 0.11], ["Mo", 0.6601, 0.6767, 0.0547], ["S", 0.3275, 0.3443, 0.9979], ["S", 0.3273, 0.3442, 0.111], ["Mo", 0.8267, 0.0107, 0.055], ["S", 0.4941, 0.6773, 0.9982], ["S", 0.494, 0.6777, 0.1112], ["Mo", 0.6608, 0.1777, 0.0548], ["S", 0.3276, 0.8433, 0.9976], ["S", 0.3274, 0.8442, 0.1111], ["Mo", 0.8264, 0.51, 0.0545], ["S", 0.4949, 0.178, 0.998], ["S", 0.4939, 0.1777, 0.1111], ["Mo", 0.9931, 0.843, 0.0544], ["S", 0.6604, 0.5107, 0.998], ["S", 0.6602, 0.5106, 0.1112], ["Mo", 0.9931, 0.3445, 0.055], ["S", 0.6606, 0.0109, 0.9983], ["S", 0.6598, 0.0108, 0.1114], ["O", 0.9322, 0.2, 0.8297], ["Si", 0.8208, 0.6984, 0.429], ["Ti", 0.2475, 0.941, 0.7257], ["O", 0.7899, 0.5342, 0.4294], ["O", 0.1508, 0.2098, 0.4466], ["Ti", 0.8417, 0.194, 0.497], ["O", 0.8122, 0.2578, 0.6528], ["O", 0.2549, 0.8407, 0.3983], ["O", 0.4399, 0.0262, 0.4813], ["O", 0.1969, 0.0101, 0.4877], ["Ti", 0.664, 0.3866, 0.4893], ["O", 0.9964, 0.523, 0.7903], ["O", 0.1112, 0.4091, 0.2757], ["O", 0.4789, 0.8481, 0.55], ["O", 0.1046, 0.1129, 0.594], ["O", 0.3193, 0.7256, 0.4865], ["O", 0.5618, 0.5441, 0.5916], ["O", 0.4477, 0.3673, 0.7859], ["Ti", 0.1814, 0.5917, 0.7754], ["O", 0.4416, 0.8915, 0.3204], ["O", 0.4948, 0.2898, 0.453], ["O", 0.7218, 0.836, 0.5597], ["Ti", 0.9148, 0.4531, 0.422], ["O", 0.9651, 0.8523, 0.5476], ["Ti", 0.258, 0.6659, 0.4244], ["O", 0.1412, 0.7314, 0.5445], ["Ti", 0.0749, 0.8277, 0.5088], ["O", 0.9528, 0.452, 0.3581], ["O", 0.4781, 0.8099, 0.4156], ["Ti", 0.6213, 0.5567, 0.3414], ["O", 0.5792, 0.265, 0.5408], ["Ti", 0.7113, 0.2657, 0.6033], ["Ti", 0.1093, 0.2576, 0.3031], ["O", 0.2897, 0.1186, 0.3909], ["O", 0.1943, 0.1838, 0.8121], ["O", 0.2499, 0.0422, 0.6648], ["Si", 0.6653, 0.8342, 0.7649], ["O", 0.2141, 0.4252, 0.8825], ["O", 0.2762, 0.6703, 0.8298], ["O", 0.4715, 0.5774, 0.515], ["O", 0.9833, 0.8074, 0.4461], ["Ti", 0.375, 0.4412, 0.562], ["O", 0.7813, 0.7111, 0.372], ["O", 0.8875, 0.1623, 0.7326], ["O", 0.8265, 0.2702, 0.5544], ["O", 0.9445, 0.1124, 0.5172], ["Ti", 0.3882, 0.1442, 0.5195], ["O", 0.1234, 0.3127, 0.365], ["O", 0.5489, 0.8098, 0.6463], ["Si", 0.9389, 0.8828, 0.7039], ["O", 0.7346, 0.5473, 0.5226], ["O", 0.5968, 0.5153, 0.7016], ["Si", 0.3092, 0.2211, 0.7697], ["O", 0.0851, 0.6704, 0.2868], ["Si", 0.834, 0.432, 0.7736], ["O", 0.2916, 0.7187, 0.6249], ["O", 0.7118, 0.9813, 0.7941], ["Ti", 0.886, 0.5719, 0.6619], ["O", 0.2556, 0.244, 0.7178], ["O", 0.7423, 0.4619, 0.6209], ["O", 0.5205, 0.7992, 0.7378], ["O", 0.989, 0.9924, 0.3826], ["O", 0.7731, 0.3185, 0.4658], ["Ti", 0.4166, 0.0624, 0.6319], ["O", 0.5094, 0.3748, 0.3632], ["Ti", 0.4977, 0.9067, 0.4805], ["O", 0.3539, 0.3468, 0.6281], ["O", 0.341, 0.0906, 0.7653], ["Ti", 0.1083, 0.5369, 0.3184], ["Ti", 0.63, 0.9157, 0.5971], ["O", 0.0923, 0.3115, 0.6534], ["O", 0.0645, 0.8935, 0.7385], ["O", 0.9755, 0.3079, 0.4426], ["Ti", 0.5078, 0.7894, 0.3511], ["Ti", 0.3575, 0.9689, 0.3558], ["Ti", 0.1248, 0.2964, 0.8328], ["O", 0.5067, 0.623, 0.3329], ["O", 0.6257, 0.6891, 0.7941], ["O", 0.244, 0.491, 0.4365], ["Si", 0.1281, 0.333, 0.4238], ["O", 0.2414, 0.7701, 0.7397], ["Ti", 0.3963, 0.7741, 0.6906], ["Ti", 0.6047, 0.5238, 0.7693], ["O", 0.2629, 0.5754, 0.7013], ["Ti", 0.1278, 0.0443, 0.4277], ["O", 0.9981, 0.0375, 0.6789], ["Ti", 0.2866, 0.7008, 0.557], ["O", 0.6869, 0.5437, 0.283], ["O", 0.9532, 0.0917, 0.2954], ["O", 0.7944, 0.8536, 0.7301], ["O", 0.6887, 0.0296, 0.4846], ["O", 0.586, 0.0677, 0.6059], ["O", 0.7633, 0.2636, 0.7842], ["O", 0.2419, 0.509, 0.5747], ["O", 0.5164, 0.1365, 0.3761], ["Ti", 0.9368, 0.005, 0.5671], ["O", 0.2671, 0.6294, 0.3536], ["O", 0.8373, 0.471, 0.716], ["Ti", 0.1722, 0.5134, 0.6428], ["O", 0.0771, 0.1326, 0.8959], ["Si", 0.8197, 0.1502, 0.7859], ["O", 0.9063, 0.7494, 0.6681], ["O", 0.0684, 0.5987, 0.4436], ["O", 0.8254, 0.0419, 0.6147], ["Ti", 0.5509, 0.4308, 0.6425], ["O", 0.3323, 0.0346, 0.5721], ["O", 0.2571, 0.2257, 0.2881], ["Si", 0.4598, 0.2369, 0.3967], ["Ti", 0.0825, 0.8266, 0.2715], ["Ti", 0.9138, 0.1715, 0.668], ["O", 0.4095, 0.9523, 0.6847], ["O", 0.5304, 0.2468, 0.6431], ["O", 0.1154, 0.8559, 0.2077], ["O", 0.2363, 0.9807, 0.304], ["O", 0.7176, 0.7229, 0.4638], ["O", 0.3419, 0.2858, 0.5311], ["O", 0.1756, 0.4219, 0.785], ["Ti", 0.8717, 0.9261, 0.3308], ["Ti", 0.1917, 0.1798, 0.6555], ["O", 0.7378, 0.4925, 0.7959], ["O", 0.6966, 0.8968, 0.3396], ["Ti", 0.6571, 0.6649, 0.5277], ["O", 0.9241, 0.8275, 0.287], ["O", 0.0281, 0.5438, 0.6416], ["H", 0.7616, 0.63, 0.2693], ["H", 0.1032, 0.9192, 0.1866], ["H", 0.2462, 0.0764, 0.2983], ["H", 0.3509, 0.2945, 0.2982], ["H", 0.0906, 0.0698, 0.8748], ["H", 0.2786, 0.6063, 0.8539], ["H", 0.9782, 0.0868, 0.9029], ["H", 0.2259, 0.3922, 0.9136]]}, "structure_after_r2scan": {"lattice_angstrom": [[11.0, 0.0, 0.0], [-5.5, 9.526, 0.0], [0.0, 0.0, 27.454]], "sites_fractional": [["Mo", 0.114, 0.6778, 0.0564], ["S", 0.7806, 0.3441, 0.9995], ["S", 0.7804, 0.3444, 0.1133], ["Mo", 0.2812, 0.0107, 0.0564], ["S", 0.9471, 0.6773, 0.9994], ["S", 0.9465, 0.6767, 0.1131], ["Mo", 0.1134, 0.1782, 0.0561], ["S", 0.7804, 0.8442, 0.9995], ["S", 0.7803, 0.8438, 0.1132], ["Mo", 0.2805, 0.5112, 0.0564], ["S", 0.9466, 0.1781, 0.9996], ["S", 0.9472, 0.1778, 0.1133], ["Mo", 0.4474, 0.8441, 0.0562], ["S", 0.1137, 0.511, 0.9996], ["S", 0.114, 0.5114, 0.1134], ["Mo", 0.4471, 0.3441, 0.0563], ["S", 0.114, 0.0105, 0.9997], ["S", 0.1136, 0.0118, 0.1125], ["Mo", 0.6136, 0.6773, 0.0563], ["S", 0.2803, 0.3445, 0.9995], ["S", 0.2804, 0.3444, 0.1131], ["Mo", 0.7806, 0.011, 0.0565], ["S", 0.4471, 0.6774, 0.9994], ["S", 0.4473, 0.6776, 0.1132], ["Mo", 0.614, 0.1776, 0.0564], ["S", 0.2807, 0.8442, 0.9994], ["S", 0.2814, 0.844, 0.1132], ["Mo", 0.7802, 0.5106, 0.0562], ["S", 0.4474, 0.1774, 0.9995], ["S", 0.4474, 0.1777, 0.1133], ["Mo", 0.9466, 0.8434, 0.0563], ["S", 0.6136, 0.5107, 0.9994], ["S", 0.6136, 0.5107, 0.1132], ["Mo", 0.9471, 0.3445, 0.0566], ["S", 0.6142, 0.0111, 0.9995], ["S", 0.6139, 0.0108, 0.1133], ["O", 0.9429, 0.1994, 0.829], ["Si", 0.8342, 0.6968, 0.4292], ["Ti", 0.261, 0.941, 0.7255], ["O", 0.8035, 0.5328, 0.4294], ["O", 0.1672, 0.212, 0.4468], ["Ti", 0.8566, 0.1938, 0.4968], ["O", 0.8264, 0.2594, 0.6525], ["O", 0.2689, 0.8432, 0.3988], ["O", 0.4524, 0.0239, 0.4807], ["O", 0.2101, 0.0108, 0.4876], ["Ti", 0.6782, 0.3863, 0.4888], ["O", 0.01, 0.5203, 0.7896], ["O", 0.1215, 0.407, 0.275], ["O", 0.4906, 0.8463, 0.5496], ["O", 0.12, 0.1119, 0.5939], ["O", 0.3321, 0.7247, 0.4859], ["O", 0.5755, 0.5436, 0.5917], ["O", 0.46, 0.3668, 0.7864], ["Ti", 0.1943, 0.5875, 0.7728], ["O", 0.4524, 0.8898, 0.3201], ["O", 0.5072, 0.288, 0.4531], ["O", 0.7358, 0.8357, 0.5595], ["Ti", 0.9266, 0.4497, 0.4212], ["O", 0.9782, 0.8513, 0.5473], ["Ti", 0.268, 0.6643, 0.4231], ["O", 0.1531, 0.7295, 0.5444], ["Ti", 0.089, 0.8281, 0.5087], ["O", 0.9564, 0.4447, 0.3569], ["O", 0.4922, 0.8113, 0.4152], ["Ti", 0.6317, 0.559, 0.3419], ["O", 0.5935, 0.2633, 0.5402], ["Ti", 0.7254, 0.266, 0.6026], ["Ti", 0.1237, 0.258, 0.3019], ["O", 0.303, 0.1207, 0.3903], ["O", 0.2077, 0.1845, 0.8141], ["O", 0.2638, 0.0419, 0.6648], ["Si", 0.6778, 0.8328, 0.764], ["O", 0.2247, 0.4324, 0.8803], ["O", 0.2932, 0.6688, 0.826], ["O", 0.4859, 0.5753, 0.5148], ["O", 0.997, 0.8052, 0.4461], ["Ti", 0.3891, 0.4398, 0.5621], ["O", 0.7923, 0.7102, 0.3725], ["O", 0.9032, 0.1631, 0.732], ["O", 0.8422, 0.2712, 0.5537], ["O", 0.961, 0.1132, 0.5167], ["Ti", 0.4025, 0.1419, 0.5193], ["O", 0.1353, 0.3097, 0.3644], ["O", 0.5644, 0.8125, 0.6456], ["Si", 0.9517, 0.8819, 0.703], ["O", 0.7492, 0.5462, 0.523], ["O", 0.6109, 0.5137, 0.7021], ["Si", 0.3206, 0.2198, 0.771], ["O", 0.0928, 0.6676, 0.2846], ["Si", 0.8478, 0.4319, 0.7724], ["O", 0.3069, 0.7175, 0.6247], ["O", 0.7235, 0.9809, 0.7925], ["Ti", 0.9, 0.5725, 0.6605], ["O", 0.2657, 0.2405, 0.7188], ["O", 0.7551, 0.4603, 0.6203], ["O", 0.5327, 0.7963, 0.7367], ["O", 0.0034, 0.9918, 0.3826], ["O", 0.7852, 0.3155, 0.465], ["Ti", 0.4305, 0.061, 0.6319], ["O", 0.5236, 0.3773, 0.3638], ["Ti", 0.5112, 0.9048, 0.4802], ["O", 0.3673, 0.3477, 0.629], ["O", 0.3533, 0.0895, 0.7658], ["Ti", 0.1123, 0.5326, 0.3173], ["Ti", 0.6441, 0.9166, 0.596], ["O", 0.106, 0.3117, 0.6527], ["O", 0.0776, 0.8928, 0.7375], ["O", 0.99, 0.3076, 0.4421], ["Ti", 0.5275, 0.7963, 0.3511], ["Ti", 0.37, 0.9688, 0.3554], ["Ti", 0.1361, 0.2978, 0.8322], ["O", 0.5166, 0.6263, 0.334], ["O", 0.6391, 0.6894, 0.7942], ["O", 0.2587, 0.4915, 0.4351], ["Si", 0.1426, 0.3329, 0.423], ["O", 0.2523, 0.7674, 0.7371], ["Ti", 0.4079, 0.7733, 0.6897], ["Ti", 0.6174, 0.5232, 0.7697], ["O", 0.2751, 0.5735, 0.7007], ["Ti", 0.143, 0.0461, 0.4279], ["O", 0.0112, 0.0366, 0.678], ["Ti", 0.2991, 0.6989, 0.5555], ["O", 0.6923, 0.5454, 0.2826], ["O", 0.9688, 0.0913, 0.2939], ["O", 0.8072, 0.8518, 0.7293], ["O", 0.702, 0.0287, 0.4859], ["O", 0.6006, 0.0683, 0.6055], ["O", 0.7748, 0.2627, 0.7825], ["O", 0.2556, 0.5087, 0.574], ["O", 0.5294, 0.1368, 0.3761], ["Ti", 0.9521, 0.0059, 0.5669], ["O", 0.2667, 0.6257, 0.3534], ["O", 0.8536, 0.4729, 0.7149], ["Ti", 0.186, 0.5133, 0.6417], ["O", 0.0815, 0.1446, 0.8986], ["Si", 0.8319, 0.1498, 0.7846], ["O", 0.9193, 0.7498, 0.6664], ["O", 0.0808, 0.5964, 0.4427], ["O", 0.8405, 0.0441, 0.6135], ["Ti", 0.5641, 0.4301, 0.6429], ["O", 0.3466, 0.0314, 0.5718], ["O", 0.2704, 0.2254, 0.2854], ["Si", 0.4729, 0.2377, 0.3965], ["Ti", 0.0924, 0.8257, 0.2705], ["Ti", 0.9274, 0.1726, 0.6671], ["O", 0.4257, 0.9542, 0.6851], ["O", 0.5427, 0.2459, 0.6425], ["O", 0.1237, 0.8621, 0.2069], ["O", 0.2452, 0.9779, 0.3042], ["O", 0.7313, 0.7216, 0.4641], ["O", 0.3567, 0.2843, 0.5319], ["O", 0.1867, 0.417, 0.7824], ["Ti", 0.8886, 0.929, 0.3307], ["Ti", 0.2051, 0.1791, 0.6561], ["O", 0.7517, 0.4922, 0.7952], ["O", 0.7149, 0.9043, 0.341], ["Ti", 0.6714, 0.6635, 0.5282], ["O", 0.9345, 0.8246, 0.2876], ["O", 0.0414, 0.5434, 0.6398], ["H", 0.768, 0.6317, 0.2691], ["H", 0.1024, 0.9223, 0.1872], ["H", 0.2578, 0.074, 0.2977], ["H", 0.3679, 0.2971, 0.2884], ["H", 0.1162, 0.0865, 0.8849], ["H", 0.2884, 0.6052, 0.8521], ["H", 0.9804, 0.0899, 0.8962], ["H", 0.2322, 0.4057, 0.9132]]}, "definitions": "The barrier for holes is the channel's valence edge less the insulator's, and that for electrons is the insulator's conduction edge less the channel's. By our own rule, the glass's valence edge passes over one filled level for every 20 anions, which in oxides usually puts it 0.2 to 0.7 eV under the highest, and with nitrogen can put it further. Its conduction edge passes over up to as many empty levels that are spread over fewer than ten atoms.", "run_times": ["r²SCAN and HSE06 on the channel in our DFT code, 2 runs (3 to 12 atoms): 8 to 30 s each on 16 vCPUs (AMD EPYC, Intel Xeon).", "melt, quench and vibrations of the glass with PET-MAD, 6 runs (105 atoms): 2,420 to 3,205 s each on 4 vCPUs (AMD EPYC).", "r²SCAN relaxation of the glass in our DFT code, 6 runs (105 atoms): 201 to 1,240 s each on 16 vCPUs (AMD EPYC, Intel Xeon).", "levels of the glass in our DFT code, once with HSE06 and twice with dielectric-dependent PBE0, 6 runs (105 atoms): 332 to 901 s each on 16 vCPUs (AMD EPYC, Intel Xeon).", "melt and quench of the film with PET-MAD, 16 runs (132 atoms): 990 to 1,675 s each on 4 vCPUs (AMD EPYC, Intel Xeon).", "relaxation of the sheet on the film with PET-MAD and D3, 16 runs (168 atoms): 290 to 605 s each on 4 vCPUs (AMD EPYC, Intel Xeon).", "r²SCAN+rVV10 relaxation of the stack in our DFT code, 16 runs (168 atoms): 79 to 251 s each on 16 vCPUs (AMD EPYC, Intel Xeon)."]}